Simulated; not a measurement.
{"formula": "Mg6MnO8", "space_group": "Fm-3m", "property": "orbital make-up of the electronic states", "method": {"name": "r²SCAN+U (U = 1.7 eV on Mn), with Löwdin's projections of the states", "program": "our DFT code", "known_error": "In our tests on eleven compounds of Cr to Ni, VASP's U, which acts on other orbitals than our DFT code's, gave the d states 1 to 9 points more of the valence edge, in one made the lowest empty state another band's, and moved the d states' centre up by up to 0.4 eV and the anion's p down by up to 0.6 in the five where those were compared, while another choice of orbitals often changes a share by 10 to 60% of itself."}, "notes": ["Our DFT code projects the states on free atoms' orbitals, made orthogonal by Löwdin's method, and our own script averages over energy, so counts and shares are approximate.", "A shell's centre is the mean energy of the middle 80% of its filled states, over all its element's atoms, and its marks are the means around their 10% and 90% points. Its count includes its share of the bonds, so a formally empty shell has one too.", "What a shell has below the lowest energy that is counted, as in the 2s bands of N, O and F, is left out, so its count can be short.", "Energies are from the valence-band top, and states are counted down to −12 eV. A shell may have gaps between its marks, so its centre is a mean and needn't be a level. Weight in a distant band can pull a mark far out, and the centre too.", "The U lowers the filled states of the shell that it acts on and raises the empty ones, so these figures depend on its size.", "The shares of the highest filled and the lowest empty state are means over any states that are degenerate with them. Those within 0.3 eV can differ, since a flatter band nearby can outweigh that state.", "The rest of the states lies in shells that aren't named, such as most elements' outer s, or in no orbital, as between the atoms. Most metals' empty p shells aren't projected on, so their neighbours' counts and shares take in part of that weight.", "The remaining notes are on the crystal's structure and ground state.", "In our tests on oxides, the gap in r²SCAN with a U missed measured ones by 0.5 eV on average, and was about as often too wide as too narrow.", "r²SCAN+U can choose the wrong magnetic order, or give one to a crystal that really has none."], "values": {"filled_shells": {"Mn 3d": {"electrons_per_atom": 4.8, "centre_eV": -3.15, "lower_mark_eV": -5.1, "upper_mark_eV": -0.6}, "O 2p": {"electrons_per_atom": 5.4, "centre_eV": -1.89, "lower_mark_eV": -3.9, "upper_mark_eV": -0.4}}, "shares_within_0.3_eV_of_the_valence_band_top_percent": {"O 2p": 92, "Mn 3d": 6, "the rest": 2}, "shares_within_0.3_eV_of_the_conduction_band_bottom_percent": {"Mn 3d": 51, "O 2p": 42, "the rest": 8}, "shares_of_the_highest_filled_state_percent": {"O 2p": 99, "the rest": 1}, "shares_of_the_lowest_empty_state_percent": {"Mn 3d": 52, "O 2p": 39, "the rest": 9}}, "structure": {"cell": {"a": 8.367}, "sites": [["Mg", "24d", 0, 0.25, 0.25], ["Mn", "4a", 0, 0, 0], ["O", "8c", 0.25, 0.25, 0.25], ["O", "24e", 0.2287, 0, 0]], "relaxed_in": "r²SCAN+U (U = 1.7 eV on Mn)", "starting_structure": "a calculated one from the Open Quantum Materials Database"}, "ground_state": {"method": "r²SCAN+U", "program": "our DFT code", "energy_above_hull_meV_per_atom": 0, "magnetic_order": "antiferromagnetic"}, "run_times": {"this_property": ["Our DFT code, r²SCAN+U single point with density of states (30 atoms, 5×5×5 k-mesh, 11×11×11 k-mesh for the density of states, spin-polarised): 58 s on 16 vCPUs (AMD EPYC)."]}}